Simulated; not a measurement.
{"formula": "Mn3Co5", "space_group": "Cmmm", "property": "orbital make-up of the electronic states", "method": {"name": "r²SCAN, with Löwdin's projections of the states", "program": "our DFT code", "known_error": "In our tests on 61 crystals, our DFT code and VASP agreed within 0.05 eV on a centre and 1 point on a share nine times in ten, but another choice of orbitals often changes a share by 10 to 60% of itself, and typically moves a centre by 0.1 eV, or by 0.3 for an early metal's d and 0.7 for a metal's p."}, "notes": ["Our DFT code projects the states on free atoms' orbitals, made orthogonal by Löwdin's method, and our own script averages over energy, so counts and shares are approximate.", "A shell's centre is the mean energy of the middle 80% of its filled states, over all its element's atoms, and its marks are the means around their 10% and 90% points. Its count includes its share of the bonds, so a formally empty shell has one too.", "Energies are from the Fermi level, and states are counted down to −12 eV. A shell may have gaps between its marks, so its centre is a mean and needn't be a level. Weight in a distant band can pull a mark far out, and the centre too.", "Densities of states are of both spins, and are converged to about 5%, except beside narrow peaks and in dips. Those at the Fermi level are averaged over about 0.1 eV, so beside a steep edge they take in its tail.", "The rest of the states lies in shells that aren't named, such as most elements' outer s, or in no orbital, as between the atoms. Most metals' empty p shells aren't projected on, so their neighbours' counts and shares take in part of that weight.", "The remaining notes are on the crystal's structure and ground state.", "r²SCAN puts the magnetic metals Cr, Fe and Co too low in energy beside many of their compounds, so one that has been made can seem unstable, most of all where that element is among its competing phases.", "r²SCAN can give a metal moments that are too large, or that the real one lacks, and can choose the wrong order.", "r²SCAN's large moments on Mn made several metals' volumes over 5% too large in our tests."], "caution": "The crystal's structure or ground state is in some doubt; see the notes after the results.", "values": {"filled_shells": {"Mn 3d": {"electrons_per_atom": 5.8, "centre_eV": -1.96, "lower_mark_eV": -4.2, "upper_mark_eV": -0.6}, "Co 3d": {"electrons_per_atom": 7.8, "centre_eV": -2.27, "lower_mark_eV": -4.4, "upper_mark_eV": -0.7}}, "states_at_the_fermi_level_per_eV_per_atom": 0.41, "mean_states_per_eV_per_atom_in_ranges_from_the_fermi_level": {"−1.5 to 0 eV": 1.79, "−0.3 to 0 eV": 0.83, "0 to 0.3 eV": 0.23, "0 to 1.5 eV": 0.57}, "shares_at_the_fermi_level_percent": {"Co 3d": 45, "Mn 3d": 39, "the rest": 15}, "states_at_the_fermi_level_per_eV_per_atom_of_its_element": {"Mn 3d": 0.43, "Co 3d": 0.3}}, "structure": {"cell": {"a": 5.708, "b": 8.066, "c": 4.032}, "sites": [["Mn", "2a", 0, 0, 0], ["Mn", "4j", 0, 0.2455, 0.5], ["Co", "2b", 0.5, 0, 0], ["Co", "4e", 0.25, 0.25, 0], ["Co", "4h", 0.26, 0, 0.5]], "relaxed_in": "r²SCAN", "starting_structure": "a calculated one from the Alexandria database"}, "ground_state": {"method": "r²SCAN", "program": "our DFT code", "energy_above_hull_meV_per_atom": 18, "magnetic_order": "ferromagnetic"}, "notes_on_the_results": {"notes": ["Within 1.5 eV of the Fermi level the density of states, per eV and atom and averaged over about 0.1 eV, is highest (2.63) at −0.80 eV. Within 1.5 eV of the Fermi level it is lowest (0.17) at +0.30 eV.", "The remaining notes are on the crystal's structure and ground state.", "The crystal's relaxation moved far from the starting structure."]}, "run_times": {"this_property": ["Our DFT code, r²SCAN single point with density of states (8 atoms, 576 k-points, 3,136-point k-mesh for the density of states, spin-polarised): 46 s on 16 vCPUs (AMD EPYC)."]}}